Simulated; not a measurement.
{"material": "amorphous Zn₅₄In₄₆ oxide", "nominal_atomic_percent": {"In": 20.63, "O": 55.16, "Zn": 24.22}, "how_its_cells_were_made": "The learned potential PET-MAD-S 1.6 cooled 6 melts of about 97 atoms (starting temperature 2900 to 3100 K) at 63 to 610 K/ps, with its pressure corrected to DFT's, to 45% of their starting temperature, and then to 300 K in a few ps. VASP, in r²SCAN+rVV10 without spin, then relaxed each glass's atoms and volume at 0 K. Springs kept the hot anions from pairing. So fast a quench leaves more disorder than a real glass has, and the composition may really crystallise or unmix.", "cells": 6, "density": {"method": "The volume that VASP's r²SCAN+rVV10 gave after the learned potential's quench.", "known_error": "It was 4% from the measured density (root mean square) in 45 oxide glasses and dense films.", "g_per_cm3": 6.27}, "thermal_conductivity": {"method": "Calculated by the harmonic theory of Allen and Feldman, in r²SCAN+rVV10 without spin, by our plane-wave PAW DFT code. That relaxed each cell's atoms again at its volume, to 0.003 eV/Å, and found its force constants by perturbation theory, at 500 eV and Γ. They were interpolated to 4×4×4 wavevectors, with the long-ranged forces of the Born charges. A mode's diffusivity sums its couplings to the others by the heat flux, and we gave that sum's delta function a Gaussian's standard deviation of 0.94 to 1 meV, which is four spacings of the lower half of the modes. The modes have Bose–Einstein statistics, and the structure is frozen at every temperature. Anharmonicity, the long free paths of sound waves, any electrons' heat and a film's interfaces are left out.", "known_error": "It usually reads low, and it failed its check on films. For about 55 bulk oxide glasses at room temperature, it gave a median 0.8 of the measured value, and 0.65 to 1.1 for eight in ten. About a quarter of those were measured as diffusivities, which we multiplied by our own heat capacities. For 19 oxide and nitride films the median was 0.8 too, but that range was 0.5 to 1.6, and it predicted the changes between one laboratory's films no better than assuming none. In–Zn and In–Ga–Zn oxides read 0.45 to 0.75, and no oxide of Hf or Zr could be checked. Other temperatures are nearly unchecked, and the cold values can be much lower still, as Si₃N₄'s was at 100 K.", "numerical_tests": "In tests on three to fourteen oxide cells each, other k-points, a higher cutoff or HSE06 moved the value at 300 K by under 2%. Twice the atoms moved Al₂O₃'s by 2%, and SiO₂'s by −1 ± 8%. VASP's force constants, with our own sum, agreed within 3% in two cells.", "at_300_k_w_per_m_k": 0.776, "its_standard_error_over_the_cells": 0.01, "by_cell_at_300_k_w_per_m_k": {"1": 0.796, "2": 0.784, "3": 0.738, "4": 0.813, "5": 0.759, "6": 0.768}, "thermal_diffusivity_at_300_k_mm2_per_s": 0.298, "by_temperature_w_per_m_k": {"100 K": 0.46, "150 K": 0.59, "200 K": 0.678, "250 K": 0.736, "300 K": 0.776, "400 K": 0.824, "500 K": 0.849, "600 K": 0.863}}, "minimum_thermal_conductivity": {"method": "Cahill and Pohl's formula, for comparison, with the speeds of sound from Voigt's averages of VASP's r²SCAN+rVV10 elastic constants. For those a learned potential proposed how the ions follow a strain.", "known_error": "For about 75 oxides and nitrides, the value at 300 K was a median 1.0 times the measured one, and 0.7 to 1.6 for eight in ten. Such cells' Young's moduli average about a fifth under the measured ones, so the speeds are probably a tenth low.", "longitudinal_and_transverse_speeds_km_per_s": [4.95, 2.42], "at_300_k_w_per_m_k": 0.89, "at_high_temperature_w_per_m_k": 1.0}, "thermodynamics": {"method": "Our harmonic sums over the same r²SCAN+rVV10 modes of our DFT code, at constant volume.", "known_error": "They weren't checked against measurements. They leave out anharmonicity, expansion, the glass transition and the configurational entropy.", "heat_capacity_j_per_g_k": {"100 K": 0.197, "150 K": 0.28, "200 K": 0.341, "250 K": 0.385, "300 K": 0.416, "400 K": 0.453, "500 K": 0.474, "600 K": 0.486}, "vibrational_entropy_at_300_k_j_per_k_and_mole_of_atoms": 23.3, "zero_point_energy_mev_per_atom": 58.0}, "vibrations": {"method": "Our sums over the same harmonic r²SCAN+rVV10 modes and Allen–Feldman diffusivities of our DFT code, with the cells pooled. A participation ratio is 1 where all atoms share a mode's energy equally.", "known_error": "They weren't checked against measurements. In four cells of various glasses, VASP's wavenumbers agreed within about 5 cm⁻¹ (root mean square). So small a cell describes the lowest band poorly, and overstates a localised mode's participation ratio.", "columns": ["per cent of the modes", "their mean diffusivity in mm²/s", "per cent of the conductivity at 300 K", "their mean participation ratio at Γ", "per cent of the infrared intensity at Γ, by the Born charges of every cell"], "by_wavenumber_per_cm": {"0 to 50": [2.0, 0.813, 6.9, 0.2, 0.2], "50 to 100": [11.2, 0.425, 19.6, 0.31, 1.4], "100 to 150": [13.9, 0.381, 21.4, 0.35, 2.3], "150 to 200": [10.0, 0.364, 14.3, 0.38, 3.5], "200 to 250": [8.5, 0.247, 8.0, 0.37, 5.3], "250 to 300": [6.6, 0.152, 3.6, 0.29, 9.2], "300 to 350": [6.2, 0.186, 4.0, 0.24, 14.3], "350 to 400": [6.6, 0.23, 4.9, 0.25, 20.0], "400 to 450": [6.7, 0.237, 4.7, 0.25, 14.7], "450 to 500": [6.8, 0.237, 4.4, 0.26, 13.2], "500 to 550": [7.0, 0.226, 4.0, 0.25, 6.8], "550 to 600": [6.7, 0.186, 2.9, 0.21, 4.5], "600 to 650": [5.1, 0.109, 1.2, 0.13, 2.6], "650 to 700": [2.3, 0.039, 0.2, 0.05, 1.6], "700 to 750": [0.3, 0.022, 0.0, 0.02, 0.3]}}, "dielectric_response": {"method": "Perturbation theory in r²SCAN+rVV10 by our DFT code, on a shifted 2×2×2 mesh, with the ions' part from the harmonic modes at Γ. One soft mode can dominate that part in a cell, so these are medians over every cell.", "known_error": "These weren't themselves checked against measurements. In 356 oxide cells both constants were a median 2% above those of a method in VASP, whose static constant erred by about 25% against measured oxides. That one was 1.6 to 1.8 times too high for five of nine films with much La or Zr, and only 0.4 to 0.6 of the four highest measured constants, those of Nb₂O₅, SrTa₂O₆, LaLuO₃ and a bismuth borate.", "electronic_dielectric_constant": 4.54, "static_dielectric_constant": 14.5, "mean_born_charges_e": {"In": 3.2, "O": -2.12, "Zn": 2.11}}, "notes_on_the_results": {"remarks": ["1 of the 6 melts showed Bragg peaks at first, and ended amorphous only when cooled again, faster."]}, "run_times": ["r²SCAN+rVV10 relaxation, perturbation theory with a field and Allen–Feldman sums in our DFT code, 6 runs (96 to 98 atoms): 602 to 723 s each on 16 vCPUs (AMD EPYC)."]}